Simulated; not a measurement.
{"formula": "Ce3W2N6", "space_group": "I4/mmm", "property": "relaxed structure and formation energy", "method": {"name": "r²SCAN", "program": "dft", "known_error": "On compounds other than oxides and halides in our tests, it missed measured formation enthalpies by 0.06 eV per atom and volumes by 1.6% on average. Its competing phases and elements may have used any of our builds. Put on one zero, their energies agreed within 0.13 meV per atom in nine of ten, but about one magnetic run in fifty ended in another state."}, "notes": ["A learned potential took the relaxation's first steps, and DFT finished it. No distortion of lower symmetry was looked for, except any that an order of spins or orbitals brings, so the crystal may be unstable against one.", "The values with spin–orbit coupling rest on a further run, with no atom moved and the spins started along c. All the others leave it out.", "The hull is built from a list of measured and predicted phases of these elements, in the same method. Most of those were relaxed by a learned potential and then loosely by DFT, which in a few left the potential's cell as it was.", "In our tests the cohesive energies of 22 transition metals missed by 0.4 eV per atom on average, and a compound carries its elements' errors in proportion.", "The states at the Fermi level are averaged over about 0.1 eV.", "A label such as Ce1 counts that element's sites, in the structure's order.", "The formation energy is relative to fcc Ce, bcc W and N₂ molecules.", "Our list of phases has no other structure of this formula, so none was compared.", "r²SCAN leaves the 4f electron of trivalent Ce at the Fermi level, which can make an insulator a metal. A partly filled 4f shell has several states in r²SCAN, and a calculation can end in one that is up to 0.1 eV per atom above the lowest.", "r²SCAN can give a metal moments that are too large, or that the real one lacks, and can choose the wrong order.", "The moment on Ce is the spin alone, without the orbital moment, which opposes the spin and is usually larger."], "values": {"formation_energy_eV_per_atom": -1.311, "energy_above_hull_meV_per_atom": 0, "cohesive_energy_eV_per_atom": 6.46, "band_gap_eV": 0.0, "states_at_fermi_level_per_eV_per_atom": 0.45, "unenhanced_sommerfeld_coefficient_mJ_per_K2_per_mol_of_atoms": 1.05, "density_g_per_cm3": 9.44, "volume_Å3_per_atom": 13.94, "magnetic_order": "antiferromagnetic", "kind_of_order_is_decided_in_this_method": true, "net_moment_μB_per_formula_unit": 0.0, "formation_energy_with_spin_orbit_eV_per_atom": -1.303, "band_gap_with_spin_orbit_eV": 0.0, "states_at_fermi_level_with_spin_orbit_per_eV_per_atom": 0.54, "dimensions_of_bonding": 3, "is_polar": false, "nearest_neighbours_Å": {"W–N": 1.97, "Ce–N": 2.32}, "neighbours": {"Ce1": "8 N at 2.61 Å, 8 W at 3.39 Å and 6 Ce (2 at 3.54 and 4 at 3.97 Å) [CeN₈ cube]", "Ce2": "9 N (1 at 2.32, 4 at 2.71 and 4 at 2.83 Å), 4 W at 3.25 Å and 9 Ce (1 at 3.54, 4 at 3.86 and 4 at 3.97 Å)", "W": "5 N (1 at 1.97 and 4 at 2.00 Å) and 8 Ce (4 at 3.25 and 4 at 3.39 Å)", "N1": "1 W at 1.97 Å and 5 Ce (1 at 2.32 and 4 at 2.83 Å)", "N2": "2 W at 2.00 Å (169° apart) and 4 Ce (2 at 2.61 and 2 at 2.71 Å)"}, "shortest_distances_of_other_pairs_Å": {"W–W": 3.79}, "lowest_mixture_of_other_formulas": [{"formula": "Ce2WN4", "space_group": "I4/mmm", "share_of_atoms": 0.955, "formation_energy_eV_per_atom": -1.364, "structure_is_from": "Alexandria"}, {"formula": "W", "share_of_atoms": 0.045}], "energy_above_that_mixture_meV_per_atom": -9}, "structure": {"cell": {"a": 3.971, "c": 19.449}, "sites": [["Ce", "2a", 0, 0, 0], ["Ce", "4e", 0, 0, 0.1818], ["W", "4e", 0, 0, 0.4025], ["N", "4e", 0, 0, 0.3012], ["N", "8g", 0, 0.5, 0.0873]], "relaxed_in": "r²SCAN", "before_relaxation": {"source": "a calculated one, made by putting other elements into a structure from the Materials Project or the Crystallography Open Database and relaxing it with the learned potential PET-OMat", "space_group": "I4/mmm", "cell": {"a": 3.98, "c": 19.178}, "sites": [["Ce", "2a", 0, 0, 0], ["Ce", "4e", 0, 0, 0.1827], ["W", "4e", 0, 0, 0.4072], ["N", "4e", 0, 0, 0.3006], ["N", "8g", 0, 0.5, 0.086]]}}, "notes_on_the_results": {"notes": ["Through its 8 N, Ce1 shares faces with 2 Ce, edges with 4 Ce and 8 W, and corners with 8 Ce. Through its 9 N, Ce2 shares faces with 5 Ce and 4 W, edges with 4 Ce, and corners with 8 Ce and 1 W. Through its 5 N, W shares faces with 4 Ce, edges with 4 Ce, and corners with 1 Ce and 4 W (W–N–W 169°).", "The relaxed crystal is itself among the listed phases, one from Alexandria.", "In its magnetic order, a distortion strains the crystal by up to 0.3% and shifts atoms by up to 0.04 Å, which is averaged out in the structure that is given. Before that averaging, Ce2 has 9 N (1 at 2.32 and 8 at 2.69 to 2.86 Å)."]}, "run_times": {"relaxation_and_ground_state": ["r²SCAN single point, 12 runs (spin-polarised): from 46 s (11 atoms, 64 k-points) to 10 min (22 atoms, 100 k-points, light settings) on 4 vCPUs (Intel Xeon), summing to 33 min.", "r²SCAN single point, 6 runs (spin-polarised): from 16 s to 2.2 min (both of those: 22 atoms, 100 k-points, light settings) on 16 vCPUs, summing to 6.7 min.", "r²SCAN single point (22 atoms, 400 k-points, spin-polarised): 8.8 min on 32 vCPUs (Intel Xeon).", "r²SCAN relaxation, 4 runs (spin-polarised): from 2.5 min (11 atoms, 256 k-points, 9 steps) to 10 min (22 atoms, 144 k-points, 10 steps) on 16 vCPUs (Intel Xeon), summing to 23 min.", "r²SCAN single point (11 atoms, 243 k-points, light settings): 14 s on 4 vCPUs (Intel Xeon).", "r²SCAN single point, 5 runs (22 atoms, spin-polarised): from 8 s (100 k-points, light settings) to 46 s (400 k-points) on 16 vCPUs, summing to 1.7 min.", "r²SCAN relaxation (22 atoms, 400 k-points, spin-polarised, 8 steps): 2.2 min on 16 vCPUs (AMD EPYC).", "r²SCAN single point with band energies (22 atoms, 400 k-points, bands at 225 k-points, spin-polarised): 2.1 min on 16 vCPUs (AMD EPYC).", "r²SCAN single point with density of states (22 atoms, 80 k-points, 640-point k-mesh for the density of states, spin-polarised): 1.7 min on 16 vCPUs (Intel Xeon).", "r²SCAN+SOC single point with density of states (22 atoms, 80 k-points, 640-point k-mesh for the density of states): 81 s on 16 vCPUs (AMD EPYC).", "Together these used 17 vCPU-hours."]}}